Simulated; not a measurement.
{"formula": "Ba3YIn4", "space_group": "P4/mmm", "property": "plasma frequency and Fermi velocity", "method": {"name": "r²SCAN", "program": "The DFT code and BoltzTraP2 26.3.1", "known_error": "In our tests on 28 metals, its plasma frequencies missed the measured ones by 13% in the median and were mostly too high, most of all in the magnets Fe and FeSn, at 1.7 and 2.6 times the measured."}, "notes": ["BoltzTraP2 interpolated the bands from 1872 irreducible k-points. The sums over the Fermi surface are at 300 K, without spin–orbit coupling. The plasma frequency is Drude's, unscreened. All electrons are taken to have one mean free path λ, which isn't calculated. Correlations that make electrons heavier are left out.", "These are the figures of the magnetic order that is given, and can change much with that order."], "caution": "The crystal's structure or ground state is in some doubt; see the notes after the results.", "values": {"plasma_frequency_eV": 3.2, "rms_fermi_velocity_1e5_m_per_s": 4.73, "resistivity_times_mean_free_path_1e-16_ohm_m2": 25.2, "lowest_plasma_frequency_eV": 2.64, "highest_plasma_frequency_eV": 3.44, "resistivity_times_mean_free_path_along_best_axis_1e-16_ohm_m2": 21.5, "resistivity_times_mean_free_path_along_worst_axis_1e-16_ohm_m2": 38.7}, "structure": {"cell": {"a": 4.067, "c": 17.039}, "sites": [["Ba", "1a", 0, 0, 0], ["Ba", "2g", 0, 0, 0.2659], ["Y", "1b", 0, 0, 0.5], ["In", "2h", 0.5, 0.5, 0.1305], ["In", "2h", 0.5, 0.5, 0.4059]], "relaxed_in": "r²SCAN", "starting_structure": "a calculated one from the Alexandria database"}, "ground_state": {"method": "r²SCAN", "program": "dft", "energy_above_hull_meV_per_atom": 56, "magnetic_order": "antiferromagnetic", "kind_of_order_is_decided_in_this_method": false}, "notes_on_the_results": {"notes": ["The plasma frequency is 3.44 eV in the ab plane and 2.64 along c, with a root mean square of 3.20. On their own k-mesh, these sums have 0.62 states per eV and atom at the Fermi level.", "The resistivity times λ is 21.5 × 10⁻¹⁶ Ω m² in the ab plane and 38.7 along c, with a harmonic mean of 25.2.", "The remaining notes are on the crystal's structure and ground state.", "The magnetic order is undecided, since the lowest states are too close to rank with confidence. Only some starts reach its moments, and DFT often gives such a metal moments that the real one lacks, so this one's may not be real."]}, "run_times": {"this_property": ["r²SCAN single point with band energies, 13 runs (16 atoms, 144 k-points, spin-polarised): from 36 s (bands at 21 k-points) to 4.4 min (bands at 624 k-points) on 16 vCPUs, summing to 33 min.", "BoltzTraP2, band interpolation and Boltzmann transport, 6 runs (16 atoms): from 3 s (16 bands, 21 irreducible k-points) to 33 s (18 bands, 1,872 irreducible k-points) on 4 vCPUs (AMD EPYC), summing to 61 s.", "Together these used 8.9 vCPU-hours."]}}